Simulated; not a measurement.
{"formula": "V2O5", "space_group": "Pmmn", "property": "point defect", "of": {"defect": "C on O's site", "site": ["O", "4e", 0.25, 0.5687, 0.9962]}, "method": {"name": "DD-RSH-CAM supercell at one k-point, with the atoms relaxed from where r²SCAN+rVV10 left them after a search in PBEsol, and corrected for its size", "program": "VASP 6.6.1, with our DFT code for the band gap and the permittivities, and pydefect 0.10.1 for the correction", "known_error": "Four deep acceptors' levels were 0.4 to 1.2 eV deeper than measured; those tests had no relaxation in the hybrid."}, "notes": ["An element's sites are numbered in the order in which the structure lists them.", "The remaining notes are on the crystal's structure and ground state.", "A real form can lie above another if it is made at high pressure or temperature. DFT can also misrank two forms, as r²SCAN puts rutile above anatase, and hcp Co above bcc.", "In our tests on thirteen oxides of pentavalent V, the gap in r²SCAN was from 13% narrower than the measured one to 30% wider, and more often wider."], "caution": "Some of these results are doubtful; see the notes after them.", "structure": {"origin_choice": 2, "cell": {"a": 3.535, "b": 11.564, "c": 4.222}, "sites": [["V", "4e", 0.25, 0.1018, 0.1118], ["O", "2a", 0.25, 0.25, 1.0064], ["O", "4e", 0.25, 0.1032, 0.4852], ["O", "4e", 0.25, 0.5687, 0.9962]], "relaxed_in": "r²SCAN+rVV10", "starting_structure": "a calculated one from the Materials Project"}, "values": {"stable_charges": null, "transition_levels": null}, "ground_state": {"method": "r²SCAN+rVV10", "program": "our DFT code", "energy_above_hull_meV_per_atom": 13, "magnetic_order": "none"}, "notes_on_the_results": {"notes": ["Charges from +4 to −2 were calculated, in a supercell of 112 atoms whose images lie 11.0 Å apart. There, at one mean-value k-point, away from Γ, VASP relaxed 135 defect structures with PBEsol, and then, with r²SCAN+rVV10, the best at each charge that the defect held. A relaxation stops, often at its first step in the second functional, once it is predicted to gain under 4 meV more in the first or 8 meV in the second, and that gain is counted. One that runs out of steps may have up to 50 meV left. The size correction (after Kumagai and Oba) uses a static permittivity of 5 to 27 by axis. Each of three sites of O had its own search through the charges. The numbers here are for the site O3, on which the defect costs least in PBEsol at a charge of −2.", "VASP then relaxed the perfect cell and seven of the defect's structures in DD-RSH-CAM, on the same lattice but without dispersion forces. The perfect cell's atoms moved by up to 0.07 Å, which gained 2.20 eV, and the defect's structures were given the same moves beforehand. The valence-band top is the perfect cell's highest level, moved by r²SCAN's step from its k-point to the true top. The gap of 4.72 eV is DD-RSH-CAM's by our DFT code on r²SCAN's structure, plus the 0.24 eV by which relaxing widened it at the cell's k-point. DD-RSH-CAM's share of exact exchange falls from 100% at short range to 19% at long range, which is the inverse of the crystal's electronic permittivity, and is half way between at 0.4 Å. Where a band edge is made of d levels whose shell isn't full, DD-RSH-CAM's gap can be far too wide: by 1 to 3 eV in the monoxides from MnO to NiO (Liu et al., 2020, J. Phys.: Condens. Matter 32, 015502). In our tests it is 0.7 eV too wide in TiO₂, whose shell is empty, and in LiCoO₂, whose cobalt has no moment, it is 6.5 eV where HSE06 gives 4.2.", "With r²SCAN+rVV10, VASP also ran the states that are stable or nearly so in a larger supercell, of 224 atoms whose images lie 14.3 Å apart, but not every run there finished and came to rest. So they all keep the first cell's energies.", "Its levels in DD-RSH-CAM aren't settled, since not every run finished soundly.", "Counting from the valence-band top, the study from r²SCAN+rVV10's energies, in HSE06's gap of 3.3 eV, has (+4/+2) unsettled at 2.48 eV; (+2/+1) at 2.69 eV; (+1/0) not settled. That puts (+2/+1) 0.57 eV below HSE06's conduction-band bottom. That study's energy at a charge of +1 isn't plain r²SCAN's, whose self-interaction tends to spread a carrier. The trapped electron's energy is taken from its orbital, as calculated in the same structure without that carrier.", "These further numbers aren't settled. By DD-RSH-CAM's own states, at +4, +2, 0, −1 and −2, (+4/+2) lies 1.94 eV below the conduction-band bottom, and (+2/0) lies 0.71 eV below the conduction-band bottom.", "The remaining notes are on the crystal's structure and ground state.", "The crystal's relaxation moved far from the starting structure.", "The crystal lies 13 meV per atom above another structure of this formula, one from our own calculations in space group P4/n."]}, "run_times": {"this_property": ["Our DFT code, r²SCAN DFPT permittivity and Born charges with their ground state (14 atoms, 100 k-points, further k-points of its own for the field's response): 14 s on 16 vCPUs (AMD EPYC).", "Our DFT code, RPA@r²SCAN dielectric matrix at one q-point with its ground state (14 atoms, 4 k-points, 720 empty bands, 150 eV screening cutoff): 15 s on 16 vCPUs (AMD EPYC).", "Our DFT code, DD-RSH-CAM single point (14 atoms, 64 k-points): 62 s on 16 vCPUs (AMD EPYC).", "Our DFT code, DD-RSH-CAM's screened stand-in single point with band energies (14 atoms, 64 k-points, bands at 3 k-points): 1.7 min on 16 vCPUs (AMD EPYC).", "Our DFT code, r²SCAN single point, 2 runs (14 atoms): 8 s (48 k-points) and 14 s (224 k-points) on 4 vCPUs (AMD EPYC).", "Our DFT code, r²SCAN single point with band energies (14 atoms, 48 k-points, bands at 97 k-points): 6 s on 16 vCPUs (AMD EPYC).", "Our DFT code, r²SCAN single point with band energies, 3 runs (14 atoms): from 8 s (48 k-points, bands at 8 k-points) to 13 s (120 k-points, bands at 4 k-points) on 4 vCPUs (AMD EPYC), summing to 31 s.", "Our DFT code, HSE06 single point with band energies (14 atoms, 64 k-points, bands at 3 k-points): 50 s on 16 vCPUs (AMD EPYC).", "Our DFT code, r²SCAN DFPT Γ-point phonons, permittivity and Born charges with their ground state (14 atoms, 100 k-points, further k-points of its own for the field's response): 26 s on 16 vCPUs (AMD EPYC).", "pydefect, finite-size charge corrections, 144 runs: 2 to 7 s each on 4 vCPUs, summing to 7.6 min.", "Its runs, timed or not, include those on the perfect crystal, and the semilocal search for the defect's structures."]}}